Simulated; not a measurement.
{"subject": "Diffusion of one Nb adatom at an A step (with a square microfacet) of Ru(0001)", "series": ["Adatoms at an A step (with a square microfacet) of Ru(0001), in which the adatom changes", "Nb adatoms at an A step (with a square microfacet) of metals' close-packed faces, in which the substrate's metal changes"], "substrate": "The cell has Ru₁₀₈ and one adatom, in 8.07 × 19.12 Å at 90°, and is 24.5 Å high. It was cut from the hcp crystal (a = 2.691 Å in PBEsol, and r²SCAN+rVV10's c/a of 1.577), with close-packed rows along x, and its lowest 54 atoms are held. The slab is the vicinal (1 0 -1 8) face, whose straight steps have no kinks and lie only four or five rows apart. The clean slab was relaxed in each semilocal method, also from one random shake, which found nothing lower by over 0.02 eV. No other reconstruction was tried, whatever the real face does.", "method": {"PBEsol": "Plane-wave PAW in the DFT code, with a cutoff of 420 eV (the middle of a smooth one), 4 × 2 k-points shifted off Γ, Gaussian smearing of 0.15 eV extrapolated to zero, and a dipole correction. Sites and saddles were run without spin, unless a test of each found a lower magnetic state. Each site and saddle is converged to 0.03 eV/Å on DFT's own forces, and each saddle's DFT curvature along its path is negative or nearly zero, unless a doubt says otherwise. Forces had an SCF tolerance of 1e-6 eV an atom, which is looser than the default. Each energy had the default, and the program's search for lower electronic states. In a magnetic slab that search keeps the order of the slab's moments.", "r²SCAN+rVV10": "Converged in the same way at its own lattice constant (+0.2%), with a cutoff of 450 eV. Its points began at PBEsol's, and it had no search of its own for other sites or paths.", "RPBE": "Converged in the same way at its own lattice constant (+1.6%), with a cutoff of 420 eV. Its points began at PBEsol's, and it had no search of its own for other sites or paths.", "search": "The learned potential PET-MAD-S v1.6.0 and then PET-OMAD-S v1.0.0, corrected to this case's 46 PBEsol points, proposed the structures. From 18 unlike places it found 7 sites and traced 4 paths between sites, and 2 exchanges with one surface atom, of which DFT followed the lowest if it came within about 0.6 eV of the hops. Every energy here is DFT's, but which sites a saddle joins, and the stability of each point in other directions, rest on that corrected potential.", "left_out": "The energies have no zero-point or thermal part, and no spin–orbit coupling. The cell is neutral, and the surface has no defects but those named."}, "known_errors": ["Against 5 measured barriers along steps, r²SCAN+rVV10's median error is 35% (0.27 eV), and against 10 measured Ehrlich–Schwoebel barriers it is 0.15 eV (120% of their mean size), with 0.68 eV the worst. PBEsol's are 39% and 136%, and RPBE's 30% and 98%. Always guessing the median measured value would err by 18% and 0.05 eV (44%), so both miss our marks. It was noticed afterwards that one measured descent probably counts from a trap at the step's brink. Counted so, r²SCAN+rVV10's median error falls to 0.10 eV (85%), which still misses. Real steps have kinks, at which descent can be easier. On flat faces, mostly of metals, r²SCAN+rVV10's barriers have a median error of 26% against 87 measurements, which misses our mark of 20%.", "Against 26 measured adsorption energies of metal atoms, nearly all on metals, r²SCAN+rVV10's median error is 26% (0.53 eV; always guessing the measured median gives 15%), and it binds too strongly in 21. That misses our mark of 10%.", "A harder search from other starts, begun on another potential, was made for 7 random cases of this sort (1 slower one had not ended, and may do worse). It changed none of 27 barriers by over 0.03 eV, and 1 more had a value in only one of the searches. Rearranged structures are only met by chance, and it met one over 0.1 eV below the usual search's lowest in none of those cases.", "In 4 random cases at steps, one more layer with a finer k-mesh and more vacuum changed barriers by a mean of 0.02 eV (4% of their mean size) and at most 0.05 eV, and adsorption energies by a mean of 0.01 eV (1% or less of their mean size) and at most 0.01 eV. It changed one case's Ehrlich–Schwoebel barriers by more, from +0.09 to -0.06 eV by a hop, and from -0.07 to -0.16 by exchange. Wider terraces weren't tried. "], "meanings": "An adsorption energy is from the clean slab and the free atom, and is negative where the atom binds. The terrace's hop runs along the step, between the first and second rows behind the edge's own. A barrier for descending counts from the lowest site at the brink, or from the terrace's if the brink has none. An Ehrlich–Schwoebel barrier is the descent's saddle less that of the terrace's hop. In an exchange the adatom takes the place of an atom of the edge, and pushes it out to the step's foot. Exchange on the terrace and along the foot isn't covered, though on some (100) faces it is the terrace's easier move.", "doubts": ["Some of these results are doubtful; see the notes after them."], "energies_eV": {"barrier for hopping on the terrace": {"PBEsol": 0.474, "r²SCAN+rVV10": 0.479, "RPBE": 0.444}, "barrier for hopping along the step's foot": {"PBEsol": 0.907, "r²SCAN+rVV10": 0.885, "RPBE": 0.835}, "barrier for descending by a hop": {"PBEsol": 0.946, "r²SCAN+rVV10": 0.903, "RPBE": 0.849}, "barrier for descending by exchange": {"PBEsol": 0.335, "r²SCAN+rVV10": 0.271, "RPBE": 0.289}, "adsorption energy at the step's foot": {"PBEsol": -8.586, "r²SCAN+rVV10": -7.755, "RPBE": -7.155}}, "agreement_between_methods": ["The barrier for hopping along the step's foot spans 0.072 eV among these 3 methods, or 8% of their mean size.", "The adsorption energy at the step's foot spans 1.431 eV among these 3 methods, or 18% of their mean size.", "Of descent by a hop and descent by exchange, descent by exchange is lower in PBEsol, r²SCAN+rVV10 and RPBE.", "They agree on the sign of each energy that more than one of them gives."], "rates_per_second": {"about": "At 25, 100, 250 and 400 °C, for crossing one copy of that saddle from the site that its barrier counts from, by transition-state theory with no tunnelling or recrossing. Every method takes PBEsol's prefactors, which treat the adatom alone, on a held slab, as a quantum harmonic oscillator. The prefactors haven't been checked against measurements, and an error of 0.1 eV in a barrier changes a rate 49-fold at 25 °C and 5.6-fold at 400 °C.", "hopping on the terrace": {"prefactor": "2.8e12, 2.8e12, 2.7e12, 2.7e12 (from vibrations of 3.0, 3.2 and 7.5 THz at the site, and 3.7 and 7.3 THz across the saddle)", "PBEsol": "2.7e4, 1.1e6, 7.5e7, 7.8e8", "r²SCAN+rVV10": "2.2e4, 9.3e5, 6.7e7, 7.1e8", "RPBE": "8.6e4, 2.8e6, 1.5e8, 1.3e9", "fastest_over_slowest": "3.9, 3, 2.2, 1.8"}, "hopping along the step's foot": {"prefactor": "4.4e12, 4.3e12, 4.3e12, 4.3e12 (from vibrations of 3.1, 3.2 and 6.5 THz at the site, and 2.1 and 6.9 THz across the saddle)", "PBEsol": "2.0e-3, 2.4e0, 7.9e3, 7.0e5", "r²SCAN+rVV10": "4.8e-3, 4.8e0, 1.3e4, 1.0e6", "RPBE": "3.4e-2, 2.3e1, 3.9e4, 2.4e6", "fastest_over_slowest": "16, 9.4, 4.9, 3.5"}, "descending by a hop": {"prefactor": "2.2e12, 2.2e12, 2.2e12, 2.2e12 (from vibrations of 3.0, 3.2 and 7.3 THz at the site, and 4.5 and 7.0 THz across the saddle)", "PBEsol": "2.2e-4, 3.6e-1, 1.7e3, 1.8e5", "r²SCAN+rVV10": "1.2e-3, 1.4e0, 4.3e3, 3.8e5", "RPBE": "9.7e-3, 7.4e0, 1.4e4, 9.6e5", "fastest_over_slowest": "44, 20, 8.6, 5.3"}, "descending by exchange": {"prefactor": "2.8e12, 2.8e12, 2.7e12, 2.7e12 (assumed to be that for hopping on the terrace, so these rates may be tenfold off or more)", "PBEsol": "6.0e6, 8.2e7, 1.6e9, 8.5e9", "r²SCAN+rVV10": "7.3e7, 6.0e8, 6.7e9, 2.6e10", "RPBE": "3.6e7, 3.4e8, 4.5e9, 1.9e10", "fastest_over_slowest": "12, 7.3, 4.1, 3"}}, "sites_and_saddles_in_PBEsol": {"terrace site": {"nearest_neighbours_A": "1 Ru at 2.38, 2 Ru at 2.39", "distance_beyond_the_edge's_row_A": -2.99, "height_over_the_edge's_row_A": 1.82, "most_displaced_atom_of_the_slab": "Ru, by 0.12 Å", "adatom's_Bader_charge_e": 0.79, "adatom's_Hirshfeld_moment_muB": 0.0, "change_in_the_work_function_eV": -0.48, "atoms_around_the_adatom_A": "Nb 0.00 0.00 0.00; Ru 0.00 -1.22 -2.04; Ru 1.43 1.19 -1.50; Ru -1.43 1.19 -1.50; Ru 0.00 3.36 -1.11; Ru 2.70 -1.13 -2.07; Ru -2.71 -1.13 -2.07; Ru 0.00 0.85 -3.78"}, "saddle on the terrace": {"energy_over_the_terrace_site_eV": 0.474, "nearest_neighbours_A": "1 Ru at 2.31, 1 Ru at 2.32, 1 Ru at 2.61", "distance_beyond_the_edge's_row_A": -3.55, "height_over_the_edge's_row_A": 1.84, "most_displaced_atom_of_the_slab": "Ru, by 0.13 Å", "adatom's_Bader_charge_e": 0.8, "adatom's_Hirshfeld_moment_muB": 0.0, "change_in_the_work_function_eV": -0.47, "adatom's_rough_share_of_the_motion_along_the_path": 0.94, "atoms_around_the_adatom_A": "Nb 0.00 0.00 0.00; Ru 1.06 -0.69 -1.94; Ru -0.40 1.81 -1.40; Ru -1.69 -0.61 -1.89; Ru 2.35 1.72 -1.43; Ru -0.34 -2.85 -2.47; Ru -3.06 1.73 -1.46; Ru 1.00 1.40 -3.66; Ru 1.00 3.94 -1.01"}, "site at the brink": {"energy_over_the_terrace_site_eV": 0.375, "nearest_neighbours_A": "3 Ru at 2.37", "distance_beyond_the_edge's_row_A": -0.65, "height_over_the_edge's_row_A": 1.76, "most_displaced_atom_of_the_slab": "Ru, by 0.17 Å", "adatom's_Bader_charge_e": 0.75, "adatom's_Hirshfeld_moment_muB": 0.0, "change_in_the_work_function_eV": -0.44, "atoms_around_the_adatom_A": "Nb 0.00 0.00 0.00; Ru -1.43 1.15 -1.50; Ru 1.43 1.15 -1.50; Ru 0.00 -1.26 -2.01; Ru 2.70 -1.13 -2.02; Ru -2.70 -1.13 -2.02; Ru 0.00 0.84 -3.67"}, "saddle of the descent by a hop": {"energy_over_the_terrace_site_eV": 1.321, "nearest_neighbours_A": "2 Ru at 2.22", "distance_beyond_the_edge's_row_A": 0.8, "height_over_the_edge's_row_A": 1.53, "most_displaced_atom_of_the_slab": "Ru, by 0.15 Å", "adatom's_Bader_charge_e": 0.75, "adatom's_Hirshfeld_moment_muB": 0.0, "change_in_the_work_function_eV": -0.52, "adatom's_rough_share_of_the_motion_along_the_path": 0.93, "atoms_around_the_adatom_A": "Nb 0.00 0.00 0.00; Ru 1.48 -0.40 -1.60; Ru -1.48 -0.40 -1.60; Ru 0.00 -2.57 -2.09; Ru 0.00 -0.61 -3.76; Ru -1.35 1.69 -3.24; Ru 1.35 1.69 -3.24"}, "saddle of the descent by exchange": {"energy_over_the_terrace_site_eV": 0.71, "nearest_neighbours_A": "1 Ru at 2.26, 1 Ru at 2.38, 1 Ru at 2.60", "distance_beyond_the_edge's_row_A": -0.63, "height_over_the_edge's_row_A": 1.26, "most_displaced_atom_of_the_slab": "Ru, by 1.25 Å, with its neighbours 1 Nb at 2.26, 1 Ru at 2.40, 1 Ru at 2.46 Å", "adatom's_Bader_charge_e": 0.83, "adatom's_Hirshfeld_moment_muB": 0.0, "change_in_the_work_function_eV": -0.37, "adatom's_rough_share_of_the_motion_along_the_path": 0.33, "atoms_around_the_adatom_A": "Nb 0.00 0.00 0.00; Ru 0.86 1.94 -0.78; Ru -1.12 -1.40 -1.56; Ru 1.63 -1.34 -1.52; Ru -2.39 0.94 -1.03; Ru 3.05 0.85 -1.01; Ru -1.05 0.70 -3.17; Ru 1.59 0.72 -3.10; Ru 0.26 -1.58 -3.73; Ru 0.26 -3.59 -2.06; Ru 0.22 3.07 -2.80"}, "site at the step's foot": {"nearest_neighbours_A": "2 Ru at 2.45, 1 Ru at 2.60, 2 Ru at 2.68", "distance_beyond_the_edge's_row_A": 2.35, "height_over_the_edge's_row_A": -0.06, "most_displaced_atom_of_the_slab": "Ru, by 0.09 Å", "adatom's_Bader_charge_e": 0.91, "adatom's_Hirshfeld_moment_muB": 0.0, "change_in_the_work_function_eV": -0.22, "atoms_around_the_adatom_A": "Nb 0.00 0.00 0.00; Ru 1.39 -0.22 -2.01; Ru -1.39 -0.22 -2.01; Ru 0.00 2.10 -1.53; Ru 1.33 -2.29 -0.43; Ru -1.33 -2.29 -0.43; Ru 0.00 -2.50 -2.56; Ru 2.70 2.04 -1.59; Ru -2.70 2.04 -1.59; Ru 0.00 1.01 -3.95"}, "saddle along the step's foot": {"energy_over_the_terrace_site_eV": -0.294, "nearest_neighbours_A": "1 Ru at 2.28, 2 Ru at 2.61, 1 Ru at 2.72", "distance_beyond_the_edge's_row_A": 2.79, "height_over_the_edge's_row_A": -0.13, "most_displaced_atom_of_the_slab": "Ru, by 0.12 Å", "adatom's_Bader_charge_e": 0.9, "adatom's_Hirshfeld_moment_muB": 0.0, "change_in_the_work_function_eV": -0.24, "adatom's_rough_share_of_the_motion_along_the_path": 0.89, "atoms_around_the_adatom_A": "Nb 0.00 0.00 0.00; Ru 0.00 -0.70 -2.17; Ru -1.36 1.61 -1.54; Ru 1.36 1.61 -1.54; Ru 0.00 -2.68 -0.47; Ru -2.69 -0.63 -2.05; Ru 2.70 -0.63 -2.05; Ru -2.68 -2.73 -0.47; Ru 2.68 -2.73 -0.47; Ru 0.00 3.91 -1.11; Ru -1.34 -2.94 -2.60; Ru 1.34 -2.94 -2.60"}}, "clean_surface": {"work_function_eV": {"PBEsol": 4.84, "r²SCAN+rVV10": 4.81, "RPBE": 4.54}, "largest_Hirshfeld_moment_of_an_atom_muB": {"PBEsol": 0.0, "r²SCAN+rVV10": 1.0, "RPBE": 0.0}}, "free_atom": {"moment_muB": {"PBEsol": 5.0, "r²SCAN+rVV10": 5.0, "RPBE": 5.0}, "has_fractional_occupations_in": ["PBEsol"]}, "notes_on_the_results": {"doubts": ["The clean slab is magnetic in r²SCAN+rVV10 (up to 1.00 μB on an atom), but not in PBEsol and RPBE. That magnetism may be an error of the functional, which its values then carry."]}, "run_times": ["r²SCAN+rVV10 relaxation of a bulk metal in the DFT code (2 atoms): 12 s on 8 vCPUs (AMD EPYC).", "r²SCAN+rVV10 relaxation of a clean slab (108 atoms): 6,406 s on 16 vCPUs (AMD EPYC).", "PBEsol relaxation of a bulk metal in the DFT code (2 atoms): 8 s on 8 vCPUs (AMD EPYC).", "PBEsol relaxation of a clean slab, 2 runs (108 atoms): 129 to 625 s each on 16 vCPUs (AMD EPYC).", "search for sites and paths on the learned potential PET-MAD-S v1.6.0 (109 atoms): 670 s on 8 vCPUs (AMD EPYC).", "PBEsol single points that steer the search in the DFT code, 7 runs (109 atoms): 104 to 955 s each on 16 vCPUs (AMD EPYC, Intel Xeon, Intel Xeon 6975P-C).", "search for sites and paths on the learned potential PET-OMAD-S v1.0.0, corrected to the DFT points so far, 4 runs (109 atoms): 203 to 402 s each on 8 vCPUs (AMD EPYC).", "PBEsol points that settle a minimum, and its search for lower states, in the DFT code, 4 runs (109 atoms): 629 to 1,635 s each on 16 vCPUs (AMD EPYC, Intel Xeon).", "PBEsol points that settle a saddle, and its search for lower states, in the DFT code, 5 runs (109 atoms): 730 to 2,622 s each on 16 vCPUs (AMD EPYC, Intel Xeon).", "PBEsol single point of a clean slab, with the search for lower states, in the DFT code (108 atoms): 435 s on 16 vCPUs (AMD EPYC).", "PBEsol states of a free atom in the DFT code (1 atoms): 28 s on 8 vCPUs (AMD EPYC).", "PBEsol single points for the adatom's vibrations in the DFT code, 6 runs (109 atoms): 447 to 808 s each on 16 vCPUs (Intel Xeon, Intel Xeon 6975P-C).", "r²SCAN+rVV10 single point of a clean slab, with the search for lower states, in the DFT code (108 atoms): 4,851 s on 16 vCPUs (AMD EPYC).", "r²SCAN+rVV10 states of a free atom in the DFT code (1 atoms): 89 s on 8 vCPUs (AMD EPYC).", "r²SCAN+rVV10 points that settle a minimum, and its search for lower states, in the DFT code, 3 runs (109 atoms): 2,975 to 5,027 s each on 32 vCPUs (AMD EPYC, Intel Xeon).", "r²SCAN+rVV10 points that settle a saddle, and its search for lower states, in the DFT code, 4 runs (109 atoms): 6,075 to 14,087 s each on 32 vCPUs (AMD EPYC, Intel Xeon).", "RPBE relaxation of a bulk metal in the DFT code (2 atoms): 8 s on 8 vCPUs (AMD EPYC).", "RPBE relaxation of a clean slab, 2 runs (108 atoms): 229 to 538 s each on 16 vCPUs (AMD EPYC).", "RPBE single point of a clean slab, with the search for lower states, in the DFT code (108 atoms): 675 s on 16 vCPUs (AMD EPYC).", "RPBE states of a free atom in the DFT code (1 atoms): 17 s on 8 vCPUs (AMD EPYC).", "RPBE points that settle a minimum, and its search for lower states, in the DFT code, 3 runs (109 atoms): 1,064 to 1,510 s each on 16 vCPUs (AMD EPYC, Intel Xeon).", "RPBE points that settle a saddle, and its search for lower states, in the DFT code, 4 runs (109 atoms): 958 to 4,064 s each on 16 vCPUs (AMD EPYC, Intel Xeon)."]}